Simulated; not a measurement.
{"formula": "TiV5C3", "space_group": "C2/m", "property": "phonon-limited electrical resistivity", "method": {"name": "An attempt at harmonic phonons and their coupling to the electrons by linear response in PBEsol, without spin–orbit coupling", "program": "dft", "known_error": "In our tests on 16 compounds, which were without spin–orbit coupling, it gave 0.45 to 1.6 times the measured resistivities, and typically 0.75 times."}, "notes": ["It's in PBEsol since the DFT code's linear response in r²SCAN, as we've set it up, could have outlasted the time that we give a run."], "structure": {"cell": {"a": 9.088, "b": 6.664, "c": 7.435, "beta": 115.01}, "sites": [["Ti", "4i", 0.1032, 0, 0.3051], ["V", "4g", 0, 0.2979, 0], ["V", "4i", 0.2347, 0, 0.0299], ["V", "4i", 0.4305, 0, 0.6346], ["V", "8j", 0.1633, 0.2024, 0.6719], ["C", "2a", 0, 0, 0], ["C", "2c", 0, 0, 0.5], ["C", "4i", 0.333, 0, 0.8337], ["C", "4i", 0.3403, 0, 0.3336]], "relaxed_in": "r²SCAN", "starting_structure": "a calculated one from the Alexandria database"}, "values": {"resistivity_300K_microohm_cm": null}, "ground_state": {"method": "r²SCAN", "program": "dft", "energy_above_hull_meV_per_atom": 66, "magnetic_order": "none"}, "notes_on_the_results": {"notes": ["No value is given. In PBEsol it has an imaginary harmonic phonon, of 8.0i meV at Γ. The crystal may distort, or be held by its atoms' own motion, or the functional may be wrong. In that phonon, V has 80% of the atoms' mean square displacement and Ti 20%. That displacement is 60% in the plane of a and c and 40% along b. Of the mean square motion between V and its nearest neighbours (C), nearly all is across the bonds. For the linear response, the crystal was first relaxed again in PBEsol, where its volume is 1.7% smaller."]}, "run_times": {"this_property": ["PBEsol single point (18 atoms, 48 k-points): 9 s on 4 vCPUs (Intel Xeon).", "PBEsol single point (18 atoms, 432 k-points): 21 s on 16 vCPUs (Intel Xeon).", "PBEsol relaxation (18 atoms, 192 k-points, 5 steps): 18 s on 16 vCPUs (Intel Xeon).", "PBEsol DFPT electron–phonon coupling with its ground state, Boltzmann resistivity and Eliashberg equations, stopped early after an imaginary phonon (18 atoms, 243 k-points, 9-point q-mesh): 9.4 min on 60 vCPUs (Intel Xeon).", "Together these used 9.6 vCPU-hours."]}}